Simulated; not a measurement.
{"formula": "C38H30N2O2", "space_group": "P-1", "property": "refractive index and optical absorption", "method": {"name": "r²SCAN+rVV10 by independent particles, moved to HSE06's gap, without excitons, local fields, phonons or spin–orbit coupling", "program": "dft", "known_error": "In our tests on three crystals of molecules or rare-gas atoms the refractive index was 6 to 9% too high, partly because their relaxed cells are denser than the measured ones."}, "notes": ["Local fields, which are strong in a molecule or a molecular ion, would lower the index most along its bonds, and can halve the birefringence, though they hardly changed a carbonate's.", "The onsets rest on HSE06's gap, which is too narrow in such crystals, and leave out excitons, which lower a real edge and so take back much of that error, or reverse it. In our two tests, that gap lay 0.3 and 0.4 eV above the measured edge of absorption.", "Coordinates of k are in the reciprocal axes of the conventional cell.", "The remaining notes are on the crystal's structure and ground state.", "In a crystal of molecules, the gap in r²SCAN+rVV10 was typically 35 to 45% narrower than by G₀W₀ in our tests."], "values": {"refractive_index_at_long_wavelengths": 1.85, "electronic_permittivity": 3.43, "refractive_index_at_589_nm": 1.95, "refractive_index_at_589_nm_by_polarisation": {"at 29° from c": 1.78, "at 46° from b": 1.87, "at 35° from a": 2.17}, "birefringence_at_long_wavelengths": 0.253, "birefringence_at_589_nm": 0.386, "abbe_number": 8.3, "onset_of_direct_absorption_at_1_per_μm_eV": 2.94, "onset_above_band_gap_eV": 0.03, "onset_of_direct_absorption_at_10_per_μm_eV": 2.98, "direct_absorption_at_589_nm_per_μm": 0, "efficiency_of_an_ideal_solar_cell_0.5_μm_thick_by_direct_absorption_percent": 5.2}, "structure": {"cell": {"a": 5.846, "b": 8.529, "c": 14.434, "alpha": 88.5, "beta": 84.79, "gamma": 70.54}, "sites": [["C", "2i", 0.0078, 0.3944, 0.173], ["C", "2i", 0.0651, 0.6864, 0.9777], ["C", "2i", 0.0493, 0.2422, 0.3708], ["C", "2i", 0.0936, 0.5138, 0.7348], ["C", "2i", 0.0593, 0.3994, 0.3444], ["C", "2i", 0.1119, 0.3313, 0.7482], ["C", "2i", 0.1595, -0.0025, 0.7841], ["C", "2i", 0.0662, 0.8786, 0.2003], ["C", "2i", 0.09, 0.7132, 0.2184], ["C", "2i", 0.1519, 0.6041, 0.8935], ["C", "2i", 0.1739, 0.1564, 0.4439], ["C", "2i", 0.1827, 0.23, 0.0026], ["C", "2i", 0.197, 0.4685, 0.3925], ["C", "2i", 0.2564, 0.3134, 0.1524], ["C", "2i", 0.3359, 0.206, 0.7318], ["C", "2i", 0.3595, 0.0404, 0.7489], ["C", "2i", 0.3106, 0.2259, 0.4927], ["C", "2i", 0.3246, 0.381, 0.466], ["C", "2i", 0.3434, 0.2311, 0.0677], ["H", "2i", 0.0613, 0.811, 0.6657], ["H", "2i", 0.1787, 0.8692, 0.8005], ["H", "2i", 0.1912, 0.6839, 0.0287], ["H", "2i", 0.1644, 0.0348, 0.463], ["H", "2i", 0.2012, 0.5922, 0.3764], ["H", "2i", 0.2495, 0.166, 0.9365], ["H", "2i", 0.2231, 0.9109, 0.1723], ["H", "2i", 0.2667, 0.6179, 0.205], ["H", "2i", 0.345, 0.5391, 0.8787], ["H", "2i", 0.3887, 0.4831, 0.652], ["H", "2i", 0.3833, 0.3138, 0.2027], ["H", "2i", 0.4059, 0.1625, 0.5509], ["H", "2i", 0.4953, 0.2377, 0.707], ["H", "2i", 0.5363, 0.9456, 0.736], ["H", "2i", 0.4628, 0.8331, 0.9468], ["O", "2i", 0.3303, 0.5265, 0.715], ["N", "2i", 0.4633, 0.4447, 0.5194]], "relaxed_in": "r²SCAN+rVV10", "starting_structure": "a measured one from the Crystallography Open Database"}, "ground_state": {"method": "r²SCAN+rVV10", "program": "dft", "energy_above_hull_meV_per_atom": 205, "magnetic_order": "none"}, "notes_on_the_results": {"notes": ["Every transition is moved up by 0.76 eV, which makes the least direct gap 2.94 eV, as in HSE06. The band gap in HSE06 is 2.91 eV, and without phonons nothing is absorbed between the two.", "The transition across r²SCAN+rVV10's least direct gap, at the zone-boundary point k = (0, 0.5, −0.5), is weak: its Kane energy 2|p|²/m is 0.30 eV, as a mean over polarisations. The first transition at that point whose mean Kane energy is 1 eV or more lies 2.58 eV higher. But absorption is strong just above that gap, so the transition across the least direct gap doesn't describe the edge.", "Some polarisation reaches 1 per μm at 2.94 eV, and at 3.46 eV all of them do, a spread of 0.52 eV. The first polarisation lies at 31° from a and the last at 47° from a, 76° apart.", "Up to 10 eV, the mean ε₂, smoothed by 0.1 eV, has peaks of 2.9 at 3.2 eV, 0.60 at 4.4 eV and 6.8 at 6.1 eV.", "Sunlight (AM1.5G) offers 2.4 mA/cm² above the band gap of 2.91 eV, of which a film 500 nm thick on a mirror, with no reflection at its front, absorbs 2.2. With only the radiative loss of a perfect absorber with that gap, a film's efficiency would be 5.2%."]}, "run_times": {"this_property": ["HSE06 single point with band energies (72 atoms, 16 k-points, bands at 5 k-points): 98 s on 32 vCPUs (Intel Xeon).", "r²SCAN+rVV10 single point with independent-particle optics (72 atoms, 30 k-points, 270 bands, k·p interpolation between the k-points): 48 s on 16 vCPUs (Intel Xeon).", "r²SCAN+rVV10 single point with independent-particle optics (72 atoms, 30 k-points, 1 k-point for the optics, 92 empty bands): 40 s on 16 vCPUs (Intel Xeon).", "Together these used 76 vCPU-minutes."]}}